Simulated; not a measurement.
{"formula": "LuTaO4", "space_group": "C2/c", "property": "point defect", "of": {"defect": "interstitial Lu"}, "method": {"name": "HSE06 supercell at one k-point, with the atoms held where r²SCAN left them after a search in PBEsol, and corrected for its size", "program": "VASP 6.6.1, with our DFT code for the band gap and the permittivities, and pydefect 0.10.1 for the correction", "known_error": "This sort of defect wasn't checked systematically, but donors' levels deeper than 0.1 eV were 0.3 eV from measured ones on average, and anion vacancies' 0.5 eV."}, "notes": ["Charges from +3 to −3 were calculated, in a supercell of 60 atoms whose images lie 9.7 Å apart. There, at one mean-value k-point, away from Γ, VASP relaxed 18 defect structures with PBEsol, and then, with r²SCAN, the best at each charge that the defect held. A relaxation stops, often at its first step in the second functional, once it is predicted to gain under 4 meV more in the first or 8 meV in the second, and that gain is counted. One that runs out of steps may have up to 50 meV left. The size correction (after Kumagai and Oba) uses a static permittivity of 14 to 29 by axis.", "Each charge's spin was chosen in PBEsol, at a k-point that splits degenerate levels, so a higher one may be the true one. Only its likeliest places were calculated, so a lower one may have been missed. Only the nearest neighbours are listed, so longer bonds may be left out.", "The remaining notes are on the crystal's structure and ground state.", "In a wide-gap oxide of Ti, V, Nb, Ta, Mo or W, the gap in r²SCAN is typically 0 to 15% below the measured edge of absorption, by our tests."], "caution": "Some of these results are doubtful; see the notes after them.", "values": {"host_band_gap_eV": 5.72, "stable_charges": null, "transition_levels": [{"charges": "+3/+2", "above_valence_band_eV": 3.91, "below_conduction_band_eV": 1.81}, {"charges": "+2/+1", "above_valence_band_eV": 4.23, "below_conduction_band_eV": 1.49}, {"charges": "+1/0", "above_valence_band_eV": 4.66, "below_conduction_band_eV": 1.06}, {"charges": "0/-2", "above_valence_band_eV": null, "below_conduction_band_eV": null}, {"charges": "-2/-3", "above_valence_band_eV": 5.57, "below_conduction_band_eV": 0.15}]}, "structure": {"cell": {"a": 6.918, "b": 10.831, "c": 5.025, "beta": 131.04}, "sites": [["Lu", "4e", 0, 0.1314, 0.25], ["Ta", "4e", 0, 0.6033, 0.25], ["O", "8f", 0.1612, 0.2887, 0.6608], ["O", "8f", 0.246, 0.4684, 0.2173]], "relaxed_in": "r²SCAN", "starting_structure": "a calculated one from the Materials Project"}, "ground_state": {"method": "r²SCAN", "program": "our DFT code", "energy_above_hull_meV_per_atom": 0, "magnetic_order": "none"}, "notes_on_the_results": {"notes": ["VASP then ran HSE06 on seven of the defect's structures and on the perfect cell, with the atoms held. Those are the states that were stable in r²SCAN or might become so, and the hybrid hasn't tested any other charge. The valence-band top is the perfect cell's highest level, moved by r²SCAN's step from its k-point to the true top, and the gap of 5.7 eV is HSE06's by our DFT code. These values leave out spin–orbit coupling, which narrows the ground state's gap by 0.05 eV.", "The study in r²SCAN has these doubts. The closed shell at a charge of −1 came out unstable beside a stable open one, from whose structure it wasn't started. So a lower form or spin of it may have been missed, and its energy and levels aren't settled. The hybrid ran only on its structures, so a level beside a charge of −1 isn't settled here either.", "As the Fermi level rises through the gap, the defect's charge seems to go from +3 to +2, then +1, then 0, then −2, then −3. (+3/+2) lies 3.91 eV above the valence-band top and 1.81 eV below the conduction-band bottom. (+2/+1) lies 4.23 eV above the valence-band top and 1.49 eV below the conduction-band bottom. (+1/0) lies 4.66 eV above the valence-band top and 1.06 eV below the conduction-band bottom. (0/−2) isn't settled, and came out 5.03 eV above the valence-band top and 0.69 eV below the conduction-band bottom. It takes more than one electron at once (negative U), and there the charge −1 lies 0.54 eV higher. (−2/−3) lies 5.57 eV above the valence-band top and 0.15 eV below the conduction-band bottom.", "Counting from the valence-band top, the study from r²SCAN's energies, in the same gap, has (+3/+2) at 3.80 eV; (+2/+1) at 4.14 eV; (+1/0) at 4.72 eV; (0/−2) at 5.09 eV; (−2/−3) at 5.35 eV. Not all of that study's levels are settled.", "At a charge of +3, it has 6 O at 2.12 to 2.22 Å. At a charge of +2, with one unpaired electron and 70% of the atoms' spin on one Lu and two Ta, it has 6 O at 2.15 to 2.29 Å. At a charge of +1, it has 8 O at 2.18 to 2.58 Å. At a charge of 0, with one unpaired electron and 81% of the atoms' spin on three Ta, it has 8 O at 2.21 to 2.62 Å. At a charge of −2, with one unpaired electron and 72% of the atoms' spin on one Ta, it has 6 O at 2.17 to 2.23 Å.", "At a charge of 0, HSE06 leaves a force of 0.8 eV/Å, net of any in the perfect cell, on an atom, so that state might gain up to some tenths of an eV by relaxing.", "That near the conduction-band bottom, and at so high a charge, (−2/−3) may not lie in the gap at all, given the error of the correction for the cell's size.", "In the study in r²SCAN, the last electron at a charge of −3 is bound hardly more deeply, if at all, than one that traps itself in the perfect crystal, which gains 0.64 eV with its self-interaction avoided. So it may belong or pass to the host, and that charge may not be stable. In such a compound of Ta, HSE06's gap may be too wide as well as too narrow, and the levels' depths err with it.", "Another form of this crystal is 3 meV per atom lower, so this one may be unstable to a distortion that this supercell can't hold."]}, "run_times": {"this_property": ["Our DFT code, r²SCAN single point (12 atoms, 75 k-points): 8 s on 4 vCPUs (AMD EPYC).", "Our DFT code, HSE06 single point with band energies (12 atoms, 45 k-points, bands at 4 k-points): 45 s on 16 vCPUs (AMD EPYC).", "Our DFT code, r²SCAN single point with band energies (12 atoms, 147 k-points, bands at 4 k-points): 12 s on 4 vCPUs (AMD EPYC).", "Our DFT code, r²SCAN DFPT Γ-point phonons, permittivity and Born charges with their ground state (12 atoms, 75 k-points, further k-points of its own for the field's response): 20 s on 16 vCPUs (AMD EPYC).", "pydefect, finite-size charge corrections, 29 runs: 1 to 3 s each on 4 vCPUs (AMD EPYC), summing to 71 s.", "Its runs, timed or not, include those on the perfect crystal, and the semilocal search for the defect's structures."]}}